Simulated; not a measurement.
{"formula": "LaYSc", "space_group": "P3m1", "property": "electric field gradients and quadrupole couplings", "method": {"name": "r²SCAN", "program": "dft", "known_error": "In our tests on 74 crystals, 83 quadrupole couplings of various elements lay typically 10% from the measured ones, and within 25% four times in five, though small ones can be far off."}, "notes": ["The gradients are for atoms at rest. Vzz is the tensor's principal value of largest size. A coupling is the size of eQVzz/h, for the isotope's tabulated quadrupole moment Q (Stone, IAEA, INDC(NDS)-0833, 2021)."], "caution": "Some of these results are doubtful; see the notes after them.", "values": {"sites": {"La": {"Vzz_1e21_V_per_m2": -5.4, "asymmetry": 0.0, "isotope": "139La", "quadrupole_coupling_size_MHz": 26.9, "highest_NQR_line_MHz": 5.77}, "Y": {"Vzz_1e21_V_per_m2": 2.34, "asymmetry": 0.0}, "Sc": {"Vzz_1e21_V_per_m2": 1.36, "asymmetry": 0.0, "Vzz_axis": "along c", "isotope": "45Sc", "quadrupole_coupling_size_MHz": 7.25, "highest_NQR_line_MHz": 1.55}}}, "structure": {"cell": {"a": 3.567, "c": 8.561}, "sites": [["La", "1a", 0, 0, 0], ["Y", "1b", "1/3", "2/3", 0.3594], ["Sc", "1c", "2/3", "1/3", 0.6747]], "relaxed_in": "r²SCAN", "starting_structure": "a calculated one from the Alexandria database"}, "ground_state": {"method": "r²SCAN", "program": "dft", "energy_above_hull_meV_per_atom": 87, "magnetic_order": "none", "kind_of_order_is_decided_in_this_method": false}, "notes_on_the_results": {"notes": ["At La and Y, a coarser mesh of k-points may change the gradient by up to a quarter, or by 0.04 × 10²¹ V/m² where it is small.", "The remaining notes are on the crystal's structure and ground state.", "No moments are counted, by the atomic spheres and the net moment, but the run that gives the ground state's energy is spin-polarised, which the real crystal may not be. Its spin density's absolute value adds up to 0.50 μB per atom. Other results here may be for a state without spin. A rougher run with a net moment of 1 μB held in the primitive cell lay 6.5 meV per atom lower, so a state with moments probably lies lower."]}, "run_times": {"this_property": ["r²SCAN single point with electric field gradients (6 atoms, 2,304 k-points): 11 s on 16 vCPUs (AMD EPYC).", "r²SCAN single point with electric field gradients (6 atoms, 972 k-points): 45 s on 4 vCPUs (Intel Xeon).", "Together these used 5.9 vCPU-minutes."]}}